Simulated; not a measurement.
{"formula": "Li4PbTiO6", "space_group": "C2", "property": "effective masses", "method": {"name": "r²SCAN without spin–orbit coupling or phonons, as the bare bands' conductivity masses, averaged over each edge's carriers at 300 K", "program": "The DFT code and BoltzTraP2 26.3.1", "known_error": "In our tests against HSE06 with spin–orbit coupling, r²SCAN's mean masses were 8% off for the electrons of 12 semiconductors and 13% off for the holes of nine, which were mostly too light."}, "notes": ["A carrier's mass is the harmonic mean over directions.", "The distance to the next band is the least at one k-point, among the states within 0.1 eV of the edge.", "Coordinates of k are in the reciprocal axes of the conventional cell.", "The remaining notes are on the crystal's structure and ground state.", "The gap in r²SCAN is typically 20 to 30% too narrow, by our tests."], "structure": {"cell": {"a": 5.275, "b": 9.208, "c": 5.183, "beta": 109.12}, "sites": [["Li", "2a", 0, 0, 0], ["Li", "2a", 0, 0.3161, 0], ["Li", "2a", 0, 0.6882, 0], ["Li", "2b", 0, 0.1669, 0.5], ["Pb", "2b", 0, 0.5, 0.5], ["Ti", "2b", 0, 0.8343, 0.5], ["O", "4c", 0.2325, 0.8326, 0.2688], ["O", "4c", 0.2258, 0.6767, 0.7393], ["O", "4c", 0.2299, 0.9802, 0.7363]], "relaxed_in": "r²SCAN", "starting_structure": "a calculated one from the Open Quantum Materials Database"}, "values": {"electron_mass_mₑ": 1.0, "electron_masses_by_direction_mₑ": {"along b": 0.68, "at 5° from a": 0.74, "at 5° from the normal to the ab plane": 15}, "electron_density_of_states_mass_mₑ": 1.7, "effective_density_of_conduction_states_at_300_K_per_cm3": 5.5e+19, "conduction_bottom_at": "Γ", "distance_to_the_next_conduction_band_eV": 1.21, "hole_mass_mₑ": 2.1, "hole_masses_by_direction_mₑ": {"at 5° from c": 1.8, "along b": 2.0, "at 5° from the normal to the bc plane": 2.9}, "hole_density_of_states_mass_mₑ": 4.1, "effective_density_of_valence_states_at_300_K_per_cm3": 2.1e+20, "valence_top_at": "near k = (0.43, 0, −0.6)", "distance_to_the_next_valence_band_eV": 0.05}, "ground_state": {"method": "r²SCAN", "program": "dft", "energy_above_hull_meV_per_atom": 49, "magnetic_order": "none"}, "run_times": {"this_property": ["r²SCAN single point with band energies, 5 runs (12 atoms, 80 k-points): from 8 s (bands at 150 k-points) to 21 s (bands at 320 k-points) on 16 vCPUs (Intel Xeon), summing to 72 s.", "r²SCAN single point with band energies (12 atoms, 80 k-points, bands at 1 k-point): 10 s on 4 vCPUs (Intel Xeon).", "BoltzTraP2, band interpolation and Boltzmann transport (12 atoms, 5 bands, 656 irreducible k-points): 13 s on 4 vCPUs (Intel Xeon).", "Together these used 21 vCPU-minutes."]}}